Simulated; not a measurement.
{"formula": "Ni6As", "space_group": "P4/mmm", "property": "plasma frequency and Fermi velocity", "method": {"name": "r²SCAN", "program": "The DFT code and BoltzTraP2 26.3.1", "known_error": "In our tests on 28 metals, its plasma frequencies missed the measured ones by 13% in the median and were mostly too high, most of all in the magnets Fe and FeSn, at 1.7 and 2.6 times the measured."}, "notes": ["BoltzTraP2 interpolated the bands from 5567 irreducible k-points. The sums over the Fermi surface are at 300 K, without spin–orbit coupling. The plasma frequency is Drude's, unscreened. All electrons are taken to have one mean free path λ, which isn't calculated. Correlations that make electrons heavier are left out.", "These are the figures of the magnetic order that is given, and can change much with that order.", "The remaining notes are on the crystal's structure and ground state.", "r²SCAN can give a metal moments that are too large, or that the real one lacks, and can choose the wrong order."], "values": {"plasma_frequency_eV": 3.52, "rms_fermi_velocity_1e5_m_per_s": 2.08, "resistivity_times_mean_free_path_1e-16_ohm_m2": 10.7, "lowest_plasma_frequency_eV": 3.47, "highest_plasma_frequency_eV": 3.61, "resistivity_times_mean_free_path_along_best_axis_1e-16_ohm_m2": 9.99, "resistivity_times_mean_free_path_along_worst_axis_1e-16_ohm_m2": 12.3}, "structure": {"cell": {"a": 3.535, "c": 6.549}, "sites": [["Ni", "1a", 0, 0, 0], ["Ni", "1c", 0.5, 0.5, 0], ["Ni", "4i", 0, 0.5, 0.2624], ["As", "1b", 0, 0, 0.5]], "relaxed_in": "r²SCAN", "starting_structure": "a calculated one from the Alexandria database"}, "ground_state": {"method": "r²SCAN", "program": "dft", "energy_above_hull_meV_per_atom": 80, "magnetic_order": "antiferromagnetic"}, "notes_on_the_results": {"notes": ["The plasma frequency is 3.47 eV in the ab plane and 3.61 along c, with a root mean square of 3.52. On their own k-mesh, these sums have 1.28 states per eV and atom at the Fermi level.", "The resistivity times λ is 9.99 × 10⁻¹⁶ Ω m² in the ab plane and 12.3 along c, with a harmonic mean of 10.7."]}, "run_times": {"this_property": ["r²SCAN single point with band energies, 35 runs (14 atoms, 588 k-points, spin-polarised): from 21 s (bands at 63 k-points) to 80 s (bands at 320 k-points) on 16 vCPUs, summing to 28 min.", "BoltzTraP2, band interpolation and Boltzmann transport, 5 runs (14 atoms): from 5 s (20 bands, 63 irreducible k-points) to 49 s (22 bands, 2,086 irreducible k-points) on 4 vCPUs (Intel Xeon), summing to 84 s.", "BoltzTraP2, band interpolation and Boltzmann transport (14 atoms, 22 bands, 5,567 irreducible k-points): 2.7 min on 32 vCPUs (AMD EPYC).", "Together these used 9.0 vCPU-hours."]}}